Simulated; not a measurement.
{"formula": "MnNi2PdN", "space_group": "P4/mmm", "property": "optical response and colour of a metal", "method": {"name": "r²SCAN", "program": "dft", "known_error": "In our tests on 21 metals, its reflectance near 633 nm missed the measured one by 4 percentage points in the median, but by 19 to 28 in copper, TiN and AuAl₂, and in an earlier test by 38 in VN."}, "notes": ["The spectrum is that of independent particles, without local fields or spin–orbit coupling. The free electrons' damping isn't calculated, but taken as 0.1 eV. The transitions between bands are smeared by 0.1 eV, and their lifetimes, which would smooth peaks and dips, are left out.", "A reflectance is a flat surface's at normal incidence, and the colour is that of its mirror reflection in daylight. They and ε are means over polarisations. The film is free-standing and has that mean ε, and the sunlight is AM1.5G. The sphere is far smaller than the wavelength, and a value for a range is a mean over photon energy. The dip is the lowest clear local minimum from 390 to 750 nm, and its place is only rough.", "These are the figures of the magnetic order that is given, and can change much with that order. The plasma energy and colour can be far off if the moments are false.", "The lowest plasmon is taken as the first energy at which ε₁ rises through zero with an ε₂ under 2, or under 5 if that zero is sharp.", "The remaining notes are on the crystal's structure and ground state.", "r²SCAN can give a metal moments that are too large, or that the real one lacks, and can choose the wrong order."], "caution": "The crystal's structure or ground state is in some doubt; see the notes after the results.", "structure": {"cell": {"a": 3.784, "c": 3.939}, "sites": [["Mn", "1a", 0, 0, 0], ["Ni", "2e", 0, 0.5, 0.5], ["Pd", "1c", 0.5, 0.5, 0], ["N", "1b", 0, 0, 0.5]], "relaxed_in": "r²SCAN", "starting_structure": "a calculated one from the Alexandria database"}, "values": {"unscreened_plasma_energy_of_free_electrons_eV": 4.13, "least_unscreened_plasma_energy_over_polarisations_eV": 4.03, "polarisation_of_plasmon_and_onset": "none, as they are those of the mean ε", "lowest_plasmon_eV": null, "interband_onset_eV": null, "reflectance_percent": {"450 nm": 45, "550 nm": 48, "633 nm": 54, "650 nm": 56}, "permittivity_at_633_nm": {"ε1": -2.7, "ε2": 16}, "dip_in_reflectance": {"wavelength_nm": 470, "reflectance_percent": 42}, "interband_ε2": {"0.5 eV": 38, "0.75 eV": 28, "1 eV": 24, "1.25 eV": 19, "1.5 eV": 21, "2 eV": 15, "3 eV": 12, "5 eV": 8.1}, "plasmonic_quality_−ε1/ε2_at_633_nm": 0.16, "colour_CIELAB": {"L*": 75, "a*": 2, "b*": 4, "C*": 5}, "sunlight_absorbed_by_an_opaque_piece_percent": 46, "daylight_through_a_10_nm_film_percent": 30, "width_of_hyperbolic_range_eV": 0.0, "absorption_of_a_small_sphere_in_water_um2_per_um3": {"400 to 700 nm": 18, "700 to 1350 nm": 6.1}, "mean_interband_ε2_from_800_to_2500_nm": 25}, "ground_state": {"method": "r²SCAN", "program": "dft", "energy_above_hull_meV_per_atom": 0, "magnetic_order": "ferromagnetic", "kind_of_order_is_decided_in_this_method": false}, "notes_on_the_results": {"notes": ["The free electrons' plasma energy is 4.13 eV (4.0 across c and 4.3 along c). The mean ε₁ first rises through zero at 1.23 eV, but with an ε₂ of 20 that is too damped to count as a plasmon. The mean ε has no plasmon up to 24 eV.", "The mean ε₂ of the transitions between bands is already over 1 at 0.3 eV, the lowest energy that is looked at, so no onset is given.", "The absorption of a small sphere of it in water has no strong, clear peak between 0.5 and 5 eV, but rises to 59 μm² per μm³ by 5 eV. The sphere's plasmon needs ε₁ near −3.5 and a small ε₂.", "From 7.08 eV to 8 eV, the highest that is looked at, ε₁ is negative for one polarisation and positive for another, and that is the widest of several such stretches. But to count as hyperbolic it has to be larger in size than ε₂ in both, and no such range is 0.05 eV wide. Within that stretch it comes nearest at 7.40 eV, where ε is −1.0 + 3.1i across c and 0.36 + 4.0i along c.", "The remaining notes are on the crystal's structure and ground state.", "The magnetic order is undecided, since the lowest states are too close to rank with confidence."]}, "run_times": {"this_property": ["r²SCAN single point with independent-particle optics (5 atoms, 1,792 k-points, 448-point k-mesh for the optics, 80 bands, k·p interpolation between the k-points, spin-polarised): 86 s on 4 vCPUs (AMD EPYC)."]}}